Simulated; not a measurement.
{"formula": "InGa2Te3", "space_group": "C2/m", "property": "point defect", "of": {"defect": "Ga vacancy", "site": ["Ga", "4i", 0.243, 0, 0.2928]}, "method": {"name": "r²SCAN+rVV10 supercell at one k-point, searched from several starting structures in PBEsol, corrected for its size, and set against HSE06's band edges", "program": "VASP 6.6.1, with our DFT code for the band edges and the permittivity, and pydefect 0.10.1 for the correction"}, "notes": ["Charges from +3 to −3 were calculated, in a supercell of 48 atoms whose images lie 10.9 Å apart. There, at one mean-value k-point, away from Γ, VASP relaxed 22 defect structures with PBEsol, and then, with r²SCAN+rVV10, the best at each charge that the defect held. A relaxation stops, often at its first step in the second functional, once it is predicted to gain under 4 meV more in the first or 8 meV in the second, and that gain is counted. One that runs out of steps may have up to 50 meV left. The size correction (after Kumagai and Oba) uses a static permittivity of 8.2 to 12.7 by axis. Of two sites it is on the one that is lowest at a charge of +1, by 0.40 eV in PBEsol. Its other charges were started only there, and on another site its levels may differ.", "Two or more of the vacancy's holes can bond the anions around it in many ways, and the search began from few of those. In our tests on cations' vacancies a wider one lowered some states by over 1 eV, and changed the stable charges of 25 of 38, mostly by adding a positive one low in the gap. So at the charges that hold that many holes the energy may be too high, and a stable charge or a level may be missing or wrong.", "The remaining notes are on the crystal's structure and ground state.", "The gap in r²SCAN+rVV10 is typically 20 to 30% too narrow, by our tests."], "caution": "Some of these results are doubtful; see the notes after them.", "structure": {"cell": {"a": 17.896, "b": 4.152, "c": 10.808, "beta": 105.94}, "sites": [["In", "4i", 0.1398, 0, 0.4216], ["Ga", "4i", 0.243, 0, 0.2928], ["Ga", "4i", 0.4387, 0, 0.9159], ["Te", "4i", 0.1509, 0, 0.0534], ["Te", "4i", 0.1604, 0, 0.6903], ["Te", "4i", 0.4665, 0, 0.6842]], "relaxed_in": "r²SCAN+rVV10", "starting_structure": "a calculated one, made by putting other elements into a structure from the Materials Project or the Crystallography Open Database and relaxing it with the learned potential PET-OMat"}, "values": {"host_band_gap_eV": 1.61, "stable_charges": [0, -1, -2, -3], "further_charges_may_be_stable": true, "transition_levels": [{"charges": "0/-1", "above_valence_band_eV": 0.05, "below_conduction_band_eV": 1.56, "kind": "shallow acceptor"}, {"charges": "-1/-2", "above_valence_band_eV": 1.42, "below_conduction_band_eV": 0.19}, {"charges": "-2/-3", "above_valence_band_eV": 1.45, "below_conduction_band_eV": 0.17}], "formation_energy_with_fermi_level_at_valence_band_top_eV": {"+1": 1.82, "0": 1.39, "-1": 1.44, "-2": 2.87, "-3": 4.31}, "formation_energy_with_fermi_level_in_mid_gap_eV": 0.63, "growth_for_these_energies": {"favours_the_defect": "most", "chemical_potentials_from_elements_at_0_K_eV": {"Ga": -0.48}, "in_equilibrium_with": ["the phases into which the crystal would decompose, in its place", "solid GaTe from the Materials Project", "solid InTe (structure by analogy)", "solid In₇Te₁₀ from the Materials Project"]}, "opposite_growth": {"chemical_potentials_from_elements_at_0_K_eV": {"Ga": 0.0}, "in_equilibrium_with": ["the phases into which the crystal would decompose, in its place", "elemental Ga"], "adds_to_formation_energy_eV": 0.48}, "unpaired_electrons": {"-1": 0, "-2": 1, "-3": 0}, "capture_of_a_carrier": {"charge_before": -2, "captures": "hole", "zero_phonon_line_eV": 1.42, "relaxation_energy_eV": 0.39, "mean_phonon_energy_meV": 9, "huang_rhys_factor": 43.9, "classical_barrier_to_nonradiative_capture_eV": 0.68, "emission_peak_if_radiative_eV": 1.03, "emission_width_at_300_K_eV": 0.34}}, "ground_state": {"method": "r²SCAN+rVV10", "program": "our DFT code", "energy_above_hull_meV_per_atom": 18, "magnetic_order": "none"}, "notes_on_the_results": {"notes": ["Aligned by the mean electrostatic potential, HSE06's valence-band top lies 0.16 eV below r²SCAN+rVV10's, and its conduction-band bottom 0.22 eV above r²SCAN+rVV10's, whose gap is 1.23 eV with the supercell's settings. These values leave out spin–orbit coupling, which narrows the ground state's gap by 0.06 eV. Unless it is said below, a deep level stays put while those edges move, so its depth changes by that edge's shift.", "The level (0/−1) is shallow: no deeper state of its hole was found by a search that began in PBEsol, and a hydrogen-like model with a calculated band mass of 0.47 free-electron masses binds it by roughly 0.054 eV. No positive state was found to be stable in the gap (though the crossing (+1/−1) lies only 0.19 eV inside the valence band).", "At a charge of −1, one In atom nearby moves 1.3 Å towards the site, and then has 6 Te at 3.02 to 3.14 Å. At a charge of −2, with one unpaired electron and 49% of the atoms' spin on one In and one Te, one In atom nearby moves 1.3 Å towards the site, and then has 6 Te at 3.09 to 3.59 Å and 2 Ga at 3.74 Å. At a charge of −3, one In atom nearby moves 1.1 Å towards the site, and then has 6 Te at 3.19 to 3.72 Å, 2 In at 3.65 to 3.68 Å and 2 Ga at 3.88 Å.", "At a charge of +1 it or the atoms near it can rearrange, but the best such structure that was found misses being stable by 0.43 eV where it comes nearest: one Te atom nearby moves 1.0 Å towards the site, and then has 2 Ga at 2.72 Å and 1 In at 2.92 Å.", "These energies put the crystal 18 meV per atom above its competing phases of other formulas, which is within the functional's error, so it is taken as level with them, which narrows the chemical potentials' range or fixes them.", "At a charge of −2 the defect can capture a hole from the valence-band top, which frees 1.42 eV. The atoms then move, by 7.9 amu^½ Å in mass-weighted distance, and give 0.39 eV to phonons, so the emission peaks at 1.03 eV. Of that relaxation, 0.02 eV is the correction for the cell's size, mostly for the ions' polarisation beyond it. The motion and its forces are only those within the cell. By the forces that set off that motion, the phonons' mean energy is 9 meV, and so the Huang–Rhys factor is 44. That makes the band 0.14 eV wide at half its height in the cold, and 0.34 eV at 300 K. The two states' parabolas cross 0.68 eV up, which is the classical barrier to capture without light. Any error in HSE06's gap passes into these energies. Stiff modes rule the phonons' mean energy, so the Huang–Rhys factor is a lower bound. In our tests in GaN, this method's emission peaks were 0.15 to 0.9 eV too low.", "That near the conduction-band bottom, and at so high a charge, (−1/−2) and (−2/−3) may not lie in the gap at all, given the error of the correction for the cell's size.", "With the Fermi level less than 0.18 eV below the conduction-band bottom its energy is below zero, so it would form until it had pushed the Fermi level back.", "The size correction reaches 1.8 eV, so the energy at a charge of −3 is less sure. The level (−1/−2) lies inside r²SCAN's own conduction band, and would leave the gap if it moved with that edge to HSE06's. The level (−2/−3) lies inside r²SCAN's own conduction band, and would leave the gap if it moved with that edge to HSE06's. The charge −2 is stable by only 0.01 eV, which is within this method's error, so it may not be stable at all. Only the nearest neighbours are listed, so longer bonds may be left out."], "on_the_method": {"known_error": "This sort of defect wasn't checked systematically, but donors' levels deeper than 0.1 eV were 0.4 eV from measured ones on average, and anion vacancies' 0.6 eV; formation energies were 0.5 eV off for Schottky and Frenkel pairs, nearly all in halides, and a like calculation of neutral oxygen vacancies was 0.8 eV off."}}, "run_times": {"this_property": ["Our DFT code, r²SCAN single point, 2 runs (12 atoms): 10 s (24 k-points) and 35 s (120 k-points) on 4 vCPUs (Intel Xeon).", "Our DFT code, r²SCAN single point with band energies, 4 runs (12 atoms, 24 k-points): from 15 s (bands at 12 k-points) to 30 s (bands at 41 k-points) on 4 vCPUs (Intel Xeon), summing to 86 s.", "Our DFT code, HSE06 single point with band energies (12 atoms, 60 k-points, bands at 6 k-points): 4.6 min on 32 vCPUs (Intel Xeon).", "Our DFT code, r²SCAN single point with band energies (12 atoms, 60 k-points, bands at 4 k-points): 15 s on 4 vCPUs (Intel Xeon 6975P-C).", "Our DFT code, r²SCAN DFPT Γ-point phonons, permittivity and Born charges with their ground state (12 atoms, 60 k-points, further k-points of its own for the field's response): 2.4 min on 16 vCPUs (AMD EPYC).", "pydefect, finite-size charge corrections, 26 runs: 2 to 3 s each on 4 vCPUs, summing to 53 s.", "Its runs, timed or not, include those on the perfect crystal, and any on an element, but not those behind its hull of competing phases."]}}